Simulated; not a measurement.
{"material": "monolayer phosphorene on Ni(100)", "family": "contacts to monolayer semiconductors", "design": {"channel": "phosphorene", "contact": "Ni", "face": "(100)"}, "method": "r²SCAN+rVV10 with PAW at 420 eV and 0.1 eV of Gaussian smearing relaxes one sheet on a slab at least 6.5 Å thick, from a structure that the learned potential PET-MAD has chosen and relaxed. A metal's values are the mean of two thicknesses. The free sheet's band edges are HSE06's, with spin–orbit shifts from r²SCAN in VASP.", "check_against_measurements": {"summary": "Against published spectra of 18 monolayers on clean conductors (such as those of Bruix et al.), hole barriers were 0.20 eV off (root mean square, and 0.64 at worst), and the change from one channel to another 0.13 eV off, while three monolayer transistors' electron barriers (Xing et al. and Liu et al.) were 0.16 to 0.63 eV under the calculated ones. The change from one contact to another is much less sure: in those spectra it was 0.23 eV off, no better than predicting no change (0.20), and in devices, mostly of thicker flakes that were calculated as one sheet, it was 0.34 eV off against 0.42, a gain that rests on one laboratory's series, with only 5 of 14 large calculated changes measured at half their size or more. One more measured contact gave no result, as its relaxation didn't settle. A later comparison, with one spectrum each of MoSSe, WSSe, PtTe₂, phosphorene, arsenene and PbI₂ (such as that of Sakano et al.), was worse: their hole barriers were 0.38 eV off (0.73 for phosphorene), and a change of channel 0.41 eV, against 0.73 for predicting none. Beyond those, only the dichalcogenides of Mo and W, PtSe₂, InSe and GaSe were compared. The other properties, the metallic compounds and most of the other contacts weren't.", "properties": {"electron barrier": {"bar": "missed, with an error of 0.23 eV in a change of contact in spectra, against 0.20 for predicting no change, though it met the bar in devices and, over all the spectra, for a change of channel", "least_change_taken_as_resolved": "0.45 eV"}, "hole barrier": {"bar": "missed, with an error of 0.23 eV in a change of contact in spectra, against 0.20 for predicting no change, though it met the bar in devices and, over all the spectra, for a change of channel", "least_change_taken_as_resolved": "0.45 eV"}}, "failed": {"a barrier's change between two contacts, against spectra": "an error in a change of 0.23 eV, against a bar of 0.40 and 0.20 for predicting no change, though it beat that against devices"}}, "no_result": "The electrons did not reach self-consistency.", "run_times": ["starting structure from the learned potential PET-MAD, 2 runs (99 to 114 atoms): 123 to 148 s each on 16 vCPUs (AMD EPYC).", "r²SCAN+rVV10 relaxation in our DFT code, 2 runs (99 to 114 atoms): 2,729 to 3,150 s each on 60 vCPUs (AMD EPYC).", "r²SCAN+rVV10 single point in our DFT code, 2 runs (99 to 114 atoms): 1,887 to 2,552 s each on 60 vCPUs (AMD EPYC).", "a step, with no result, 2 runs: 3,311 to 4,366 s each on 60 vCPUs (AMD EPYC)."]}